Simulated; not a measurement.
{"formula": "ScWO4", "space_group": "Cmmm", "property": "band gap", "method": {"name": "HSE06, without phonons or spin–orbit coupling", "program": "dft", "known_error": "In our one test on a magnet of a 4d or 5d metal HSE06's gap was about 2 eV wider than the measured one, and in 44 magnetic insulators of 3d metals it missed by 0.7 eV on average."}, "notes": ["Whether the gap is direct is judged in the zone of the magnetic cell, which is 4 times as large as the crystal's primitive cell and folds its bands.", "Spin–orbit coupling, which is left out, may change this gap.", "An atomic sphere holds only a third to three quarters of a 4d or 5d ion's spin.", "The remaining notes are on the crystal's structure and ground state.", "The gap in r²SCAN+U may be too narrow, but a U on Mo or W can also open a gap in a crystal that is really a metal.", "The magnetic orders were compared without spin–orbit coupling, which is strong on W, and can change which is lowest.", "r²SCAN+U can choose the wrong magnetic order, or give one to a crystal that really has none.", "A U can give moments to a compound with one d electron that really has none, as it does the metal SrVO₃, and VO₂, whose ions really pair."], "caution": "Some of these results are doubtful; see the notes after them.", "values": {"band_gap_eV": 1.59, "gap_type": "indirect", "least_direct_gap_eV": 2.03, "band_gap_with_spin_orbit_eV": null, "sizes_of_the_largest_moments_within_atomic_spheres_μB": {"W": 0.44}}, "structure": {"cell": {"a": 6.546, "b": 6.709, "c": 3.197}, "sites": [["Sc", "2a", 0, 0, 0], ["W", "2c", 0.5, 0, 0.5], ["O", "4h", 0.2096, 0, 0.5], ["O", "4i", 0, 0.3135, 0]], "relaxed_in": "r²SCAN+U (U = 3 eV on W)", "starting_structure": "a calculated one, made by putting other elements into a structure from the Materials Project or the Crystallography Open Database and relaxing it with the learned potential PET-OMat"}, "ground_state": {"method": "r²SCAN+U", "program": "dft", "energy_above_hull_meV_per_atom": 0, "band_gap_eV": 1.73, "band_gap_with_spin_orbit_eV": 1.75, "magnetic_order": "antiferromagnetic"}, "notes_on_the_results": {"notes": ["HSE06 can hold up moments and open a false gap in a compound of a 4d or 5d metal that is really a metal, as many ruthenates and molybdates are.", "HSE06 with spin–orbit coupling isn't set up here for magnets. The change that the coupling makes in r²SCAN+U would leave a gap of 1.61 eV, but what it does to this partly filled shell there needn't hold in HSE06.", "The remaining notes are on the crystal's structure and ground state.", "A U works against bonds between atoms of Mo or W, and favours moments in their place: in our tests with r²SCAN, it removed the pairs of MoO₂'s measured structure, and took the real La₂Mo₂O₇ from 9 to 67 meV per atom above the hull. Here such atoms have moments and lie near enough to bond, so those moments, the structure and any gap may be false, and the crystal may seem more stable than it is."]}, "run_times": {"this_property": ["HSE06 single point with band energies, 2 runs (24 atoms, 30 k-points, bands at 5 k-points, spin-polarised): 2.9 to 5.4 min each on 16 vCPUs.", "PBEsol+U single point, 2 runs (24 atoms, 18 k-points, spin-polarised): 13 to 16 s each on 4 vCPUs.", "PBEsol+U search for the lowest filling of the orbitals (24 atoms, 18 k-points, spin-polarised, light settings): 74 s on 4 vCPUs (Intel Xeon).", "Together these used 2.3 vCPU-hours."]}}